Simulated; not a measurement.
{"formula": "Ba2Y2O5", "space_group": "C2/m", "property": "point defect", "of": {"defect": "Cl on O's site", "site": ["O", "2a", 0, 0, 0]}, "method": {"name": "r²SCAN supercell at one k-point, searched from several starting structures in PBEsol, relaxed in VASP, given its energies by single points in our DFT code, corrected for its size, and set against HSE06's band edges", "program": "VASP 6.6.1 for the supercells' structures, with our DFT code for their energies, our DFT code for the band edges and the permittivity, and pydefect 0.10.1 for the correction", "known_error": "Twenty donors' levels were 0.15 eV from measured ones on average, but the seven deeper than 0.1 eV were 0.4 off and the worst 1.4; formation energies were 0.5 eV off for Schottky and Frenkel pairs, nearly all in halides, and a like calculation of neutral oxygen vacancies was 0.8 eV off. All those tests but the oxygen vacancies' had VASP's energies for the supercells, and not our DFT code's. The cells weren't relaxed again in our DFT code, which would usually change the energies only slightly."}, "notes": ["Charges from +1 to −1 were calculated, in a supercell of 72 atoms whose images lie 11.1 Å apart. There, at one mean-value k-point, away from Γ, VASP relaxed twelve defect structures with PBEsol, and then, with r²SCAN, the best at each charge that the defect held. A relaxation stops, often at its first step in the second functional, once it is predicted to gain under 4 meV more in the first or 8 meV in the second, and that gain is counted. One that runs out of steps may have up to 50 meV left. The size correction (after Kumagai and Oba) uses a static permittivity of 13.9 to 19.9 by axis. Of three sites it is on the one that is lowest at a charge of +1, by 0.30 and 0.48 eV in PBEsol. Its other charges were started only there, and on another site its levels may differ.", "The remaining notes are on the crystal's structure and ground state.", "The gap in r²SCAN is typically 20 to 30% too narrow, by our tests."], "caution": "Some of these results are doubtful; see the notes after them.", "values": {"host_band_gap_eV": 4.35, "stable_charges": [1, 0], "further_charges_may_be_stable": true, "transition_levels": [{"charges": "+1/0", "above_valence_band_eV": 4.32, "below_conduction_band_eV": 0.03, "kind": "shallow donor"}], "formation_energy_with_fermi_level_at_valence_band_top_eV": {"+1": -1.5, "0": 2.82}, "formation_energy_with_fermi_level_in_mid_gap_eV": 0.68, "growth_for_these_energies": {"favours_the_defect": "most", "chemical_potentials_from_elements_at_0_K_eV": {"Cl": -4.7, "O": -5.46}, "in_equilibrium_with": ["the phases into which the crystal would decompose, in its place", "solid BaO from the Materials Project", "solid BaY₂O₄ from the Materials Project", "solid Ba₂O from our own calculations", "solid Ba₂YO₃Cl from OQMD"]}}, "structure": {"cell": {"a": 12.346, "b": 4.299, "c": 7.082, "beta": 123.71}, "sites": [["Ba", "4i", 0.3702, 0, 0.0214], ["Y", "4i", 0.1125, 0, 0.4132], ["O", "2a", 0, 0, 0], ["O", "4i", 0.1133, 0, 0.7265], ["O", "4i", 0.3442, 0, 0.6188]], "relaxed_in": "r²SCAN", "starting_structure": "a calculated one from the Alexandria database"}, "ground_state": {"method": "r²SCAN", "program": "our DFT code", "energy_above_hull_meV_per_atom": 56, "magnetic_order": "none"}, "notes_on_the_results": {"notes": ["Aligned by the mean electrostatic potential, HSE06's valence-band top lies 0.74 eV below r²SCAN's, and its conduction-band bottom 0.34 eV above r²SCAN's, whose gap is 3.28 eV with the supercell's settings. Unless it is said below, a deep level stays put while those edges move, so its depth changes by that edge's shift.", "The formation energies and levels are from single points in our DFT code with r²SCAN, at the same k-point, on the structures that VASP relaxed: the perfect cell's and the defect's at a charge of +1. The elements' energies are our DFT code's too, as the chemical potentials are. The structures, the spins, the orbitals that decide which states count and the band masses are VASP's. So are r²SCAN's own gap and band edges above.", "The level (+1/0) is shallow: no deeper state of its electron was found by a search that began in PBEsol, and a hydrogen-like model with a calculated band mass of 0.69 free-electron masses binds it by roughly 0.035 eV.", "At a charge of +1, it has 2 Y at 2.68 Å, 4 Ba at 2.93 Å and 6 O at 2.95 to 3.12 Å, where O had 2 Y at 2.45 Å, 4 Ba at 2.73 Å and 6 O at 2.95 to 3.14 Å.", "These energies put the crystal 56 meV per atom above its competing phases of other formulas, so it is taken as level with them, which narrows the chemical potentials' range or fixes them.", "At a charge of −1 the extra electrons spread widely from each of the search's usual starting structures that settled in PBEsol, whose conduction band lies too low. So four distorted starting structures were relaxed again at a k-point where that band lies 0.55 eV higher. None gave a settled structure with those electrons localised in the gap. A DX centre isn't ruled out.", "Cl₂ and O₂ are taken as no richer than at 1000 K and 1 bar, and all else is at 0 K. With the Fermi level less than 1.50 eV above the valence-band top its energy is below zero, so it would form until it had pushed the Fermi level back. No growth is in equilibrium with so unstable a crystal. Its own atoms' chemical potentials are on average 0.06 eV higher than those that are used, and one element's may be many times that, which would shift the formation energies, but not the levels.", "Only the nearest neighbours are listed, so longer bonds may be left out. HSE06 often makes so wide a gap too narrow, by a few tenths of an eV or, in the widest, by over 2 eV, so levels may lie further from one edge or both than is given, and one just inside the true gap may be missed. The edges' error also passes into the formation energies of charged states, and of those with a shallow or localised carrier.", "The remaining notes are on the crystal's structure and ground state.", "Another structure of this formula, one built by analogy in space group Pbam, lies 5 meV per atom below the crystal."]}, "run_times": {"this_property": ["Our DFT code, r²SCAN single point, 3 runs: from 7 s (9 atoms, 72 k-points) to 31 s (72 atoms, 1 k-point) on 4 vCPUs (Intel Xeon), summing to 66 s.", "Our DFT code, HSE06 single point with band energies (9 atoms, 36 k-points, bands at 3 k-points): 29 s on 16 vCPUs (AMD EPYC).", "Our DFT code, r²SCAN single point with band energies (9 atoms, 135 k-points, bands at 4 k-points): 6 s on 4 vCPUs (AMD EPYC 9R45).", "Our DFT code, r²SCAN DFPT Γ-point phonons, permittivity and Born charges with their ground state (9 atoms, 72 k-points, further k-points of its own for the field's response): 19 s on 16 vCPUs (AMD EPYC).", "pydefect, finite-size charge corrections, 11 runs: 2 to 3 s each on 4 vCPUs (Intel Xeon), summing to 25 s.", "Its runs, timed or not, include those on the perfect crystal, and any on an element, but not those behind its hull of competing phases."]}}